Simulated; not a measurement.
{"formula": "La2Ti2SiO9", "space_group": "C2/m", "property": "point defect", "of": {"defect": "Ti on La's site", "site": ["La", "4i", 0.1057, 0, 0.6947]}, "method": {"name": "r²SCAN supercell at one k-point, searched from several starting structures in PBEsol, relaxed in VASP, given its energies by single points in our DFT code, corrected for its size, and set against HSE06's band edges", "program": "VASP 6.6.1 for the supercells' structures, with our DFT code for their energies, our DFT code for the band edges and the permittivity, and pydefect 0.10.1 for the correction", "known_error": "This sort of defect wasn't checked systematically, but donors' levels deeper than 0.1 eV were 0.4 eV from measured ones on average, and anion vacancies' 0.6 eV; formation energies were 0.5 eV off for Schottky and Frenkel pairs, nearly all in halides, and a like calculation of neutral oxygen vacancies was 0.8 eV off. All those tests but the oxygen vacancies' had VASP's energies for the supercells, and not our DFT code's. The cells weren't relaxed again in our DFT code, which would usually change the energies only slightly."}, "notes": ["Charges from +1 to −1 were calculated, in a supercell of 84 atoms whose images lie 9.6 Å apart. There, at one mean-value k-point, away from Γ, VASP relaxed eleven defect structures with PBEsol, and then, with r²SCAN, the best at each charge that the defect held. A relaxation stops, often at its first step in the second functional, once it is predicted to gain under 4 meV more in the first or 8 meV in the second, and that gain is counted. One that runs out of steps may have up to 50 meV left. The size correction (after Kumagai and Oba) uses a static permittivity of 26 to 40 by axis. Of two sites it is on the one that is lowest at a charge of +1, by 0.34 eV in PBEsol. Its other charges were started only there, and on another site its levels may differ.", "Only the nearest neighbours are listed, so longer bonds may be left out. In such a compound of Ti, HSE06's gap may be too wide as well as too narrow, and the levels' depths err with it. The edges' error also passes into the formation energies of charged states, and of those with a shallow or localised carrier.", "The remaining notes are on the crystal's structure and ground state.", "In a wide-gap oxide of Ti, V, Nb, Ta, Mo or W, the gap in r²SCAN is typically 0 to 15% below the measured edge of absorption, by our tests."], "caution": "Some of these results are doubtful; see the notes after them.", "values": {"host_band_gap_eV": 4.25, "stable_charges": [1], "further_charges_may_be_stable": true, "transition_levels": [], "formation_energy_with_fermi_level_at_valence_band_top_eV": {"+1": -2.35}, "formation_energy_with_fermi_level_in_mid_gap_eV": -0.22, "growth_for_these_energies": {"favours_the_defect": "most", "chemical_potentials_from_elements_at_0_K_eV": {"Ti": -2.39, "La": -4.41}, "in_equilibrium_with": ["solid TiO₂ from the Materials Project", "solid La₄Ti₉Si₄O₃₀ from the Materials Project"]}, "opposite_growth": {"chemical_potentials_from_elements_at_0_K_eV": {"Ti": -7.92, "La": -8.25}, "in_equilibrium_with": ["O₂ gas at 1000 K and 1 bar", "solid La₂Si₂O₇ from the Materials Project", "solid La₂Ti₂O₇ from the Materials Project"], "adds_to_formation_energy_eV": 1.68}}, "structure": {"cell": {"a": 17.025, "b": 5.744, "c": 7.66, "beta": 111.09}, "sites": [["La", "4i", 0.1057, 0, 0.6947], ["La", "4i", 0.2114, 0, 0.3042], ["Ti", "4g", 0, 0.2412, 0], ["Ti", "4i", 0.4187, 0, 0.5523], ["Si", "4i", 0.3382, 0, 0.0208], ["O", "4h", 0, 0.2783, 0.5], ["O", "4i", 0.0242, 0, 0.1779], ["O", "4i", 0.2451, 0, 0.8695], ["O", "4i", 0.3463, 0, 0.2368], ["O", "4i", 0.4726, 0, 0.814], ["O", "8j", 0.1169, 0.2576, 0.0126], ["O", "8j", 0.1605, 0.2604, 0.4819]], "relaxed_in": "r²SCAN", "starting_structure": "a measured one from the Crystallography Open Database"}, "ground_state": {"method": "r²SCAN", "program": "our DFT code", "energy_above_hull_meV_per_atom": 0, "magnetic_order": "none"}, "notes_on_the_results": {"notes": ["Aligned by the mean electrostatic potential, HSE06's valence-band top lies 0.67 eV below r²SCAN's, and its conduction-band bottom 0.51 eV above r²SCAN's, whose gap is 3.07 eV with the supercell's settings. Unless it is said below, a deep level stays put while those edges move, so its depth changes by that edge's shift.", "The formation energies and levels are from single points in our DFT code with r²SCAN, at the same k-point, on the structures that VASP relaxed: the perfect cell's and the defect's at a charge of +1, and also as the trapped electron distorts it. The elements' energies are our DFT code's too, as the chemical potentials are. The structures, the spins, the orbitals that decide which states count and the relaxation that follows a capture are VASP's. So are r²SCAN's own gap and band edges above, and the energy by which the perfect crystal traps a carrier, which therefore compares only roughly with the energies here.", "It isn't known whether the defect can turn negative.", "At a charge of +1, it has 5 O at 1.87 to 2.23 Å, where La had 6 O at 2.27 to 2.72 Å (of which 1 O is now 3.62 Å away), and lies 0.9 Å off the site. At a charge of 0 the defect has the localised electron. 86% of its orbital is on one Ti. The Ti's 5 bonds to O, of 1.87 to 2.23 Å, lengthen by between 0.01 and 0.16 Å.", "The following capture's numbers are only for information, and aren't settled, since the energy of one of its two charges isn't. At a charge of 0 the defect can capture a hole from the valence-band top, which frees 3.66 eV. The atoms then move, by 2.7 amu^½ Å in mass-weighted distance, and give 1.07 eV to phonons, so the emission peaks at 2.59 eV. Of that relaxation, 0.37 eV is the correction for the cell's size, mostly for the ions' polarisation beyond it. The motion and its forces are only those within the cell. By the forces that set off that motion, the phonons' mean energy is 69 meV, and so the Huang–Rhys factor is 15. That makes the band 0.64 eV wide at half its height in the cold, and 0.69 eV at 300 K. The two states' parabolas cross 1.6 eV up, which is the classical barrier to capture without light. Any error in HSE06's gap passes into these energies.", "Where Ti has a partly filled d or f shell, its levels are less sure, since r²SCAN misplaces such a shell. At a charge of −1 the extra electrons spread widely from each of the search's usual starting structures that settled in PBEsol, whose conduction band lies too low. So four distorted starting structures were relaxed again at a k-point where that band lies 0.10 eV higher. None gave a settled structure with those electrons localised in the gap. A DX centre isn't ruled out.", "An electron traps itself beside it by 0.67 eV, and in the perfect crystal by 0.62 eV, both by VASP, so the defect hardly binds it, and the energy and levels at a charge of 0 aren't counted.", "These numbers aren't settled, and are only for information. With the Fermi level at the valence-band top, the formation energy came out at 1.31 eV at a charge of 0. A localised carrier's energy is from an orbital of the distorted cell without it, and moves with its band edge from r²SCAN to HSE06. Counted from the valence-band top, the runs put the level (+1/0) at 3.66 eV.", "O₂ is taken as no richer than at 1000 K and 1 bar, and all else is at 0 K. With the Fermi level less than 2.35 eV above the valence-band top its energy is below zero, so it would form until it had pushed the Fermi level back."]}, "run_times": {"this_property": ["Our DFT code, r²SCAN single point (28 atoms, 36 k-points): 7 s on 16 vCPUs (AMD EPYC).", "Our DFT code, HSE06 single point with band energies (28 atoms, 16 k-points, bands at 2 k-points): 2.2 min on 16 vCPUs (AMD EPYC).", "Our DFT code, r²SCAN single point with band energies (28 atoms, 60 k-points, bands at 4 k-points): 20 s on 4 vCPUs (AMD EPYC 9R45).", "Our DFT code, r²SCAN DFPT Γ-point phonons, permittivity and Born charges with their ground state (28 atoms, 36 k-points, further k-points of its own for the field's response): 93 s on 16 vCPUs (AMD EPYC).", "pydefect, finite-size charge corrections, 14 runs: 2 to 4 s each on 4 vCPUs, summing to 34 s.", "Our DFT code, r²SCAN single point, 3 runs (84 atoms, 1 k-point): from 80 s (charged cell) to 98 s on 4 vCPUs (Intel Xeon), summing to 4.3 min.", "Our DFT code, r²SCAN single point with band energies (28 atoms, 60 k-points, bands at 13 k-points): 69 s on 4 vCPUs (Intel Xeon).", "Its runs, timed or not, include those on the perfect crystal, and any on an element, but not those behind its hull of competing phases."]}}